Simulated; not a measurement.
{"formula": "Y2PdGe2", "space_group": "C2/m", "property": "plasma frequency and Fermi velocity", "method": {"name": "r²SCAN", "program": "The DFT code and BoltzTraP2 26.3.1", "known_error": "In our tests on 28 metals, its plasma frequencies missed the measured ones by 13% in the median and were mostly too high, most of all in the magnets Fe and FeSn, at 1.7 and 2.6 times the measured."}, "notes": ["BoltzTraP2 interpolated the bands from 796 irreducible k-points. The sums over the Fermi surface are at 300 K, without spin–orbit coupling. The plasma frequency is Drude's, unscreened. All electrons are taken to have one mean free path λ, which isn't calculated. Correlations that make electrons heavier are left out.", "These are the figures of the magnetic order that is given, and can change much with that order.", "The remaining notes are on the crystal's structure and ground state.", "r²SCAN can give a metal moments that are too large, or that the real one lacks, and can choose the wrong order."], "structure": {"cell": {"a": 10.615, "b": 4.31, "c": 10.294, "beta": 117.74}, "sites": [["Y", "4i", 0.0076, 0, 0.3273], ["Y", "4i", 0.1861, 0, 0.1056], ["Pd", "4i", 0.2752, 0, 0.6466], ["Ge", "4i", 0.3626, 0, 0.4336], ["Ge", "4i", 0.4787, 0, 0.1163]], "relaxed_in": "r²SCAN", "starting_structure": "a calculated one from the Alexandria database"}, "values": {"plasma_frequency_eV": 2.65, "rms_fermi_velocity_1e5_m_per_s": 3.72, "resistivity_times_mean_free_path_1e-16_ohm_m2": 28.9, "lowest_plasma_frequency_eV": 2.16, "highest_plasma_frequency_eV": 2.89, "resistivity_times_mean_free_path_along_best_axis_1e-16_ohm_m2": 24.0, "resistivity_times_mean_free_path_along_worst_axis_1e-16_ohm_m2": 37.8, "spin_polarisation_of_current_percent": 8}, "ground_state": {"method": "r²SCAN", "program": "dft", "energy_above_hull_meV_per_atom": 13, "magnetic_order": "ferromagnetic"}, "notes_on_the_results": {"notes": ["The plasma frequency is 2.89 eV along a, 2.84 along b and 2.16 normal to the ab plane, with a root mean square of 2.65.", "The resistivity times λ is 24.0 × 10⁻¹⁶ Ω m² at 5° from a, 28.0 along b and 37.8 at 5° from the normal to the ab plane, with a harmonic mean of 28.9.", "The mean plasma frequency is 1.94 eV for the majority spin and 1.80 eV for the minority spin, which add in squares. In these sums the two spins have 0.28 and 0.12 states per eV and atom, with root-mean-square velocities of 3.25 and 4.65 × 10⁵ m/s. With one relaxation time, the current's spin polarisation is 8%, in favour of the majority spin."]}, "run_times": {"this_property": ["r²SCAN single point with band energies, 5 runs (10 atoms, 512 k-points, spin-polarised): from 30 s (bands at 128 k-points) to 64 s (bands at 320 k-points) on 16 vCPUs (AMD EPYC), summing to 4.0 min.", "BoltzTraP2, band interpolation and Boltzmann transport, 3 runs (10 atoms, 12 bands): from 4 s (263 irreducible k-points) to 11 s (796 irreducible k-points) on 4 vCPUs, summing to 21 s.", "Together these used 66 vCPU-minutes."]}}